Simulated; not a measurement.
{"series": "On fluorides and fluorinated surfaces, WCl₆ hands one Cl to a metal atom, and leaves with one of the surface's halogen atoms", "what_changes": "the surface", "about": "These values are gathered from the members' own records, and the series may have further members that aren't given here. A pair of members is compared in the methods that have both. The methods disagree on it if two put it in opposite orders, each by more than any stated margin, and it's otherwise too close to tell if one is within that margin. Signs are counted likewise. A percentage is null where the mean size is within the margin. Agreement between methods doesn't show that they're right.", "quantities": [{"quantity": "the barrier from the lowest earlier minimum on the surface to the saddle, in eV", "methods_and_checks": ["A model of a step in thermal atomic layer etching. Materials and reagents are varied systematically, so this pair needn't be a known or workable etch. A star marks what is bound to the surface. Each gas is the one written molecule, though some would condense or form dimers, as those of Al and Ga do strongly. Plane-wave PAW DFT on slabs in the DFT code, with no zero-point terms. A learned potential proposed the structures, r²SCAN+rVV10 converged them, and any other method is a single point on those. This sort missed our check against the temperatures at which chlorosilanes begin to exchange Cl for F on fluoride powders, which tests only an order. Over 14 cases, the path's highest point over the free reagent in r²SCAN+rVV10 put 16 of 22 like pairs (73%) in the measured order, where the mark was 75% and chance gives 50%. No other reagent or sort of surface was tested. Si(CH₃)₄, which doesn't react, lay above SiCl₄ on 5 of the 5 fluorides that have both values, where the mark was 5 of 6. No single step's measured barrier was found. RPBE has no dispersion term, so can put a state that dispersion binds, as it does a large adsorbed molecule, far too high. The methods' agreement is therefore also counted without it. A search with twice the effort and another seed led DFT to a highest saddle or a product over 0.1 eV lower in 8 of 28 repeated cases (by up to 1.19 eV), and to another sort of outcome in 3. On bare oxides alone, it found a lower one in 4 of 7. "], "members": [{"member": "HfF₄(100)", "note": "F* + WCl₆ → Cl* + WFCl₅. W goes to a terminal F of the same Hf atom.", "r²SCAN+rVV10": 0.81, "HSE06-D3(BJ)": 0.83, "rev-vdW-DF2": 0.81, "RPBE": 0.82, "ωB97M-V": 0.71}, {"member": "LiF(100)", "note": "F* + WCl₆ → Cl* + WFCl₅. W goes to a bridging F of the same Li atom. The W–F bond is already made at the path's start, and its forming may have a barrier. No path was converged up to one of its minima, so a higher saddle may lie there. In r²SCAN+rVV10 another proposed path, which wasn't followed, has a saddle 0.4 eV lower. Its own record lists a doubt.", "r²SCAN+rVV10": 1.25, "HSE06-D3(BJ)": 1.19, "rev-vdW-DF2": 1.28, "RPBE": 1.5}, {"member": "fluorinated wurtzite ZnO(10-10), with 11.9 F per nm²", "note": "F* + WCl₆ → Cl* + WFCl₅. W goes to a bridging F of the same Zn atom. It's on the prepared surface, which can rebuild to a lower form.", "r²SCAN+rVV10": 0.56, "HSE06-D3(BJ)": 0.57, "rev-vdW-DF2": 0.6, "RPBE": 0.92}, {"member": "α-cristobalite SiO₂(101) with 4.9 F per nm²", "note": "F* + WCl₆ → Cl* + WFCl₅. W goes to a terminal F of the same Si atom.", "r²SCAN+rVV10": 1.88, "HSE06-D3(BJ)": 1.94, "rev-vdW-DF2": 1.86, "RPBE": 2.32, "ωB97M-V": 1.72}], "agreement": {"margin": 0.03, "all methods but RPBE": {"on_each_member's_sign": {"agree": 4, "disagree": 0}, "on_each_pair's_order": {"agree": 6, "disagree": 0}}, "all methods": {"on_each_member's_sign": {"agree": 4, "disagree": 0}, "on_each_pair's_order": {"agree": 5, "disagree": 1}}, "HSE06-D3(BJ) against r²SCAN+rVV10": {"on_each_member's_sign": {"agree": 4, "disagree": 0}, "on_each_pair's_order": {"agree": 6, "disagree": 0}, "mean_difference": 0.0075, "mean_absolute_difference_as_percent_of_the_mean_size": 3.3, "mean_absolute_difference_in_changes_between_members_as_percent_of_their_mean_size": 8.4}, "rev-vdW-DF2 against r²SCAN+rVV10": {"on_each_member's_sign": {"agree": 4, "disagree": 0}, "on_each_pair's_order": {"agree": 6, "disagree": 0}, "mean_difference": 0.0125, "mean_absolute_difference_as_percent_of_the_mean_size": 2.0, "mean_absolute_difference_in_changes_between_members_as_percent_of_their_mean_size": 4.8}, "ωB97M-V against r²SCAN+rVV10": {"on_each_member's_sign": {"agree": 2, "disagree": 0}, "on_each_pair's_order": {"agree": 1, "disagree": 0}, "mean_difference": -0.13, "mean_absolute_difference_as_percent_of_the_mean_size": 9.7, "mean_absolute_difference_in_changes_between_members_as_percent_of_their_mean_size": 5.6}, "RPBE against r²SCAN+rVV10": {"on_each_member's_sign": {"agree": 4, "disagree": 0}, "on_each_pair's_order": {"agree": 5, "disagree": 1}, "mean_difference": 0.265, "mean_absolute_difference_as_percent_of_the_mean_size": 23.6, "mean_absolute_difference_in_changes_between_members_as_percent_of_their_mean_size": 31.8}}}, {"quantity": "the largest rise on the whole way from the reactants to the products, any desorption included, in eV", "methods_and_checks": ["A model of a step in thermal atomic layer etching. Materials and reagents are varied systematically, so this pair needn't be a known or workable etch. A star marks what is bound to the surface. Each gas is the one written molecule, though some would condense or form dimers, as those of Al and Ga do strongly. Plane-wave PAW DFT on slabs in the DFT code, with no zero-point terms. A learned potential proposed the structures, r²SCAN+rVV10 converged them, and any other method is a single point on those. This sort missed our check against the temperatures at which chlorosilanes begin to exchange Cl for F on fluoride powders, which tests only an order. Over 14 cases, the path's highest point over the free reagent in r²SCAN+rVV10 put 16 of 22 like pairs (73%) in the measured order, where the mark was 75% and chance gives 50%. No other reagent or sort of surface was tested. Si(CH₃)₄, which doesn't react, lay above SiCl₄ on 5 of the 5 fluorides that have both values, where the mark was 5 of 6. No single step's measured barrier was found. RPBE has no dispersion term, so can put a state that dispersion binds, as it does a large adsorbed molecule, far too high. The methods' agreement is therefore also counted without it. A search with twice the effort and another seed led DFT to a highest saddle or a product over 0.1 eV lower in 8 of 28 repeated cases (by up to 1.19 eV), and to another sort of outcome in 3. On bare oxides alone, it found a lower one in 4 of 7. "], "members": [{"member": "HfF₄(100)", "note": "F* + WCl₆ → Cl* + WFCl₅. W goes to a terminal F of the same Hf atom. In r²SCAN+rVV10 it is the leaving molecule's desorption (with any later settling of the surface), after the exchange, from the most strongly bound state that a separate search found, into which no path was calculated. Along the path alone it's 0.88 eV.", "r²SCAN+rVV10": 1.02, "HSE06-D3(BJ)": 1.04, "rev-vdW-DF2": 0.81, "RPBE": 1.39, "ωB97M-V": 1.04}, {"member": "LiF(100)", "note": "F* + WCl₆ → Cl* + WFCl₅. W goes to a bridging F of the same Li atom. The W–F bond is already made at the path's start, and its forming may have a barrier. No path was converged up to one of its minima, so a higher saddle may lie there. In r²SCAN+rVV10 another proposed path, which wasn't followed, has a saddle 0.4 eV lower. Its own record lists a doubt.", "r²SCAN+rVV10": 1.25, "HSE06-D3(BJ)": 1.19, "rev-vdW-DF2": 1.28, "RPBE": 1.78}, {"member": "fluorinated wurtzite ZnO(10-10), with 11.9 F per nm²", "note": "F* + WCl₆ → Cl* + WFCl₅. W goes to a bridging F of the same Zn atom. It's on the prepared surface, which can rebuild to a lower form.", "r²SCAN+rVV10": 0.56, "HSE06-D3(BJ)": 0.57, "rev-vdW-DF2": 0.6, "RPBE": 1.51}, {"member": "α-cristobalite SiO₂(101) with 4.9 F per nm²", "note": "F* + WCl₆ → Cl* + WFCl₅. W goes to a terminal F of the same Si atom.", "r²SCAN+rVV10": 1.88, "HSE06-D3(BJ)": 1.94, "rev-vdW-DF2": 1.86, "RPBE": 2.63, "ωB97M-V": 1.72}], "agreement": {"margin": 0.03, "all methods but RPBE": {"on_each_member's_sign": {"agree": 4, "disagree": 0}, "on_each_pair's_order": {"agree": 6, "disagree": 0}}, "all methods": {"on_each_member's_sign": {"agree": 4, "disagree": 0}, "on_each_pair's_order": {"agree": 5, "disagree": 1}}, "HSE06-D3(BJ) against r²SCAN+rVV10": {"on_each_member's_sign": {"agree": 4, "disagree": 0}, "on_each_pair's_order": {"agree": 6, "disagree": 0}, "mean_difference": 0.0075, "mean_absolute_difference_as_percent_of_the_mean_size": 3.2, "mean_absolute_difference_in_changes_between_members_as_percent_of_their_mean_size": 8.8}, "rev-vdW-DF2 against r²SCAN+rVV10": {"on_each_member's_sign": {"agree": 4, "disagree": 0}, "on_each_pair's_order": {"agree": 6, "disagree": 0}, "mean_difference": -0.04, "mean_absolute_difference_as_percent_of_the_mean_size": 6.4, "mean_absolute_difference_in_changes_between_members_as_percent_of_their_mean_size": 19.1}, "ωB97M-V against r²SCAN+rVV10": {"on_each_member's_sign": {"agree": 2, "disagree": 0}, "on_each_pair's_order": {"agree": 1, "disagree": 0}, "mean_difference": -0.07, "mean_absolute_difference_as_percent_of_the_mean_size": 6.2, "mean_absolute_difference_in_changes_between_members_as_percent_of_their_mean_size": 20.9}, "RPBE against r²SCAN+rVV10": {"on_each_member's_sign": {"agree": 4, "disagree": 0}, "on_each_pair's_order": {"agree": 5, "disagree": 1}, "mean_difference": 0.65, "mean_absolute_difference_as_percent_of_the_mean_size": 55.2, "mean_absolute_difference_in_changes_between_members_as_percent_of_their_mean_size": 46.8}}}, {"quantity": "the saddle's energy from the gas, in eV", "methods_and_checks": ["A model of a step in thermal atomic layer etching. Materials and reagents are varied systematically, so this pair needn't be a known or workable etch. A star marks what is bound to the surface. Each gas is the one written molecule, though some would condense or form dimers, as those of Al and Ga do strongly. Plane-wave PAW DFT on slabs in the DFT code, with no zero-point terms. A learned potential proposed the structures, r²SCAN+rVV10 converged them, and any other method is a single point on those. This sort missed our check against the temperatures at which chlorosilanes begin to exchange Cl for F on fluoride powders, which tests only an order. Over 14 cases, the path's highest point over the free reagent in r²SCAN+rVV10 put 16 of 22 like pairs (73%) in the measured order, where the mark was 75% and chance gives 50%. No other reagent or sort of surface was tested. Si(CH₃)₄, which doesn't react, lay above SiCl₄ on 5 of the 5 fluorides that have both values, where the mark was 5 of 6. No single step's measured barrier was found. RPBE has no dispersion term, so can put a state that dispersion binds, as it does a large adsorbed molecule, far too high. The methods' agreement is therefore also counted without it. A search with twice the effort and another seed led DFT to a highest saddle or a product over 0.1 eV lower in 8 of 28 repeated cases (by up to 1.19 eV), and to another sort of outcome in 3. On bare oxides alone, it found a lower one in 4 of 7. "], "members": [{"member": "HfF₄(100)", "note": "F* + WCl₆ → Cl* + WFCl₅. W goes to a terminal F of the same Hf atom.", "r²SCAN+rVV10": -0.1, "HSE06-D3(BJ)": -0.1, "rev-vdW-DF2": 0.17, "RPBE": 1.39, "ωB97M-V": -0.27}, {"member": "LiF(100)", "note": "F* + WCl₆ → Cl* + WFCl₅. W goes to a bridging F of the same Li atom. The W–F bond is already made at the path's start, and its forming may have a barrier. No path was converged up to one of its minima, so a higher saddle may lie there. In r²SCAN+rVV10 another proposed path, which wasn't followed, has a saddle 0.4 eV lower. Its own record lists a doubt.", "r²SCAN+rVV10": 0.8, "HSE06-D3(BJ)": 0.42, "rev-vdW-DF2": 0.94, "RPBE": 1.78}, {"member": "fluorinated wurtzite ZnO(10-10), with 11.9 F per nm²", "note": "F* + WCl₆ → Cl* + WFCl₅. W goes to a bridging F of the same Zn atom. It's on the prepared surface, which can rebuild to a lower form.", "r²SCAN+rVV10": -0.07, "HSE06-D3(BJ)": -0.12, "rev-vdW-DF2": 0.18, "RPBE": 1.51}, {"member": "α-cristobalite SiO₂(101) with 4.9 F per nm²", "note": "F* + WCl₆ → Cl* + WFCl₅. W goes to a terminal F of the same Si atom.", "r²SCAN+rVV10": 1.44, "HSE06-D3(BJ)": 1.39, "rev-vdW-DF2": 1.51, "RPBE": 2.63, "ωB97M-V": 1.26}], "agreement": {"margin": 0.03, "all methods but RPBE": {"on_each_member's_sign": {"agree": 2, "disagree": 2}, "on_each_pair's_order": {"agree": 5, "disagree": 0, "too_close_to_tell": 1}}, "all methods": {"on_each_member's_sign": {"agree": 2, "disagree": 2}, "on_each_pair's_order": {"agree": 5, "disagree": 0, "too_close_to_tell": 1}}, "HSE06-D3(BJ) against r²SCAN+rVV10": {"on_each_member's_sign": {"agree": 4, "disagree": 0}, "on_each_pair's_order": {"agree": 5, "disagree": 0, "too_close_to_tell": 1}, "mean_difference": -0.12, "mean_absolute_difference_as_percent_of_the_mean_size": 19.9, "mean_absolute_difference_in_changes_between_members_as_percent_of_their_mean_size": 20.8}, "rev-vdW-DF2 against r²SCAN+rVV10": {"on_each_member's_sign": {"agree": 2, "disagree": 2}, "on_each_pair's_order": {"agree": 5, "disagree": 0, "too_close_to_tell": 1}, "mean_difference": 0.182, "mean_absolute_difference_as_percent_of_the_mean_size": 30.3, "mean_absolute_difference_in_changes_between_members_as_percent_of_their_mean_size": 12.9}, "ωB97M-V against r²SCAN+rVV10": {"on_each_member's_sign": {"agree": 2, "disagree": 0}, "on_each_pair's_order": {"agree": 1, "disagree": 0}, "mean_difference": -0.175, "mean_absolute_difference_as_percent_of_the_mean_size": 22.7, "mean_absolute_difference_in_changes_between_members_as_percent_of_their_mean_size": 0.6}, "RPBE against r²SCAN+rVV10": {"on_each_member's_sign": {"agree": 2, "disagree": 2}, "on_each_pair's_order": {"agree": 5, "disagree": 0, "too_close_to_tell": 1}, "mean_difference": 1.31, "mean_absolute_difference_as_percent_of_the_mean_size": 217.4, "mean_absolute_difference_in_changes_between_members_as_percent_of_their_mean_size": 38.3}}}, {"quantity": "the adsorption energy, in eV", "methods_and_checks": ["A model of a step in thermal atomic layer etching. Materials and reagents are varied systematically, so this pair needn't be a known or workable etch. A star marks what is bound to the surface. Each gas is the one written molecule, though some would condense or form dimers, as those of Al and Ga do strongly. Plane-wave PAW DFT on slabs in the DFT code, with no zero-point terms. A learned potential proposed the structures, r²SCAN+rVV10 converged them, and any other method is a single point on those. This sort missed our check against the temperatures at which chlorosilanes begin to exchange Cl for F on fluoride powders, which tests only an order. Over 14 cases, the path's highest point over the free reagent in r²SCAN+rVV10 put 16 of 22 like pairs (73%) in the measured order, where the mark was 75% and chance gives 50%. No other reagent or sort of surface was tested. Si(CH₃)₄, which doesn't react, lay above SiCl₄ on 5 of the 5 fluorides that have both values, where the mark was 5 of 6. No single step's measured barrier was found. RPBE has no dispersion term, so can put a state that dispersion binds, as it does a large adsorbed molecule, far too high. The methods' agreement is therefore also counted without it. A search with twice the effort and another seed led DFT to a highest saddle or a product over 0.1 eV lower in 8 of 28 repeated cases (by up to 1.19 eV), and to another sort of outcome in 3. On bare oxides alone, it found a lower one in 4 of 7. "], "members": [{"member": "HfF₄(100)", "note": "F* + WCl₆ → Cl* + WFCl₅.", "r²SCAN+rVV10": -0.9, "HSE06-D3(BJ)": -0.93, "rev-vdW-DF2": -0.63, "RPBE": 0.57, "ωB97M-V": -0.98}, {"member": "LiF(100)", "note": "F* + WCl₆ → Cl* + WFCl₅. Its own record lists a doubt.", "r²SCAN+rVV10": -0.45, "HSE06-D3(BJ)": -0.77, "rev-vdW-DF2": -0.33, "RPBE": 0.27}, {"member": "fluorinated wurtzite ZnO(10-10), with 11.9 F per nm²", "note": "F* + WCl₆ → Cl* + WFCl₅. It's on the prepared surface, which can rebuild to a lower form.", "r²SCAN+rVV10": -0.63, "HSE06-D3(BJ)": -0.69, "rev-vdW-DF2": -0.42, "RPBE": 0.59}, {"member": "α-cristobalite SiO₂(101) with 4.9 F per nm²", "note": "F* + WCl₆ → Cl* + WFCl₅.", "r²SCAN+rVV10": -0.44, "HSE06-D3(BJ)": -0.55, "rev-vdW-DF2": -0.35, "RPBE": 0.32, "ωB97M-V": -0.46}], "agreement": {"margin": 0.03, "all methods but RPBE": {"on_each_member's_sign": {"agree": 4, "disagree": 0}, "on_each_pair's_order": {"agree": 4, "disagree": 1, "too_close_to_tell": 1}}, "all methods": {"on_each_member's_sign": {"agree": 0, "disagree": 4}, "on_each_pair's_order": {"agree": 0, "disagree": 4, "too_close_to_tell": 2}}, "HSE06-D3(BJ) against r²SCAN+rVV10": {"on_each_member's_sign": {"agree": 4, "disagree": 0}, "on_each_pair's_order": {"agree": 4, "disagree": 1, "too_close_to_tell": 1}, "mean_difference": -0.13, "mean_absolute_difference_as_percent_of_the_mean_size": 21.5, "mean_absolute_difference_in_changes_between_members_as_percent_of_their_mean_size": 59.0}, "rev-vdW-DF2 against r²SCAN+rVV10": {"on_each_member's_sign": {"agree": 4, "disagree": 0}, "on_each_pair's_order": {"agree": 5, "disagree": 0, "too_close_to_tell": 1}, "mean_difference": 0.173, "mean_absolute_difference_as_percent_of_the_mean_size": 28.5, "mean_absolute_difference_in_changes_between_members_as_percent_of_their_mean_size": 40.4}, "ωB97M-V against r²SCAN+rVV10": {"on_each_member's_sign": {"agree": 2, "disagree": 0}, "on_each_pair's_order": {"agree": 1, "disagree": 0}, "mean_difference": -0.05, "mean_absolute_difference_as_percent_of_the_mean_size": 7.5, "mean_absolute_difference_in_changes_between_members_as_percent_of_their_mean_size": 13.0}, "RPBE against r²SCAN+rVV10": {"on_each_member's_sign": {"agree": 0, "disagree": 4}, "on_each_pair's_order": {"agree": 0, "disagree": 4, "too_close_to_tell": 2}, "mean_difference": 1.04, "mean_absolute_difference_as_percent_of_the_mean_size": 172.3, "mean_absolute_difference_in_changes_between_members_as_percent_of_their_mean_size": 173.7}}}, {"quantity": "the reaction energy, in eV", "methods_and_checks": ["A model of a step in thermal atomic layer etching. Materials and reagents are varied systematically, so this pair needn't be a known or workable etch. A star marks what is bound to the surface. Each gas is the one written molecule, though some would condense or form dimers, as those of Al and Ga do strongly. Plane-wave PAW DFT on slabs in the DFT code, with no zero-point terms. A learned potential proposed the structures, r²SCAN+rVV10 converged them, and any other method is a single point on those. This sort missed our check against the temperatures at which chlorosilanes begin to exchange Cl for F on fluoride powders, which tests only an order. Over 14 cases, the path's highest point over the free reagent in r²SCAN+rVV10 put 16 of 22 like pairs (73%) in the measured order, where the mark was 75% and chance gives 50%. No other reagent or sort of surface was tested. Si(CH₃)₄, which doesn't react, lay above SiCl₄ on 5 of the 5 fluorides that have both values, where the mark was 5 of 6. No single step's measured barrier was found. RPBE has no dispersion term, so can put a state that dispersion binds, as it does a large adsorbed molecule, far too high. The methods' agreement is therefore also counted without it. A search with twice the effort and another seed led DFT to a highest saddle or a product over 0.1 eV lower in 8 of 28 repeated cases (by up to 1.19 eV), and to another sort of outcome in 3. On bare oxides alone, it found a lower one in 4 of 7. "], "members": [{"member": "HfF₄(100)", "note": "F* + WCl₆ → Cl* + WFCl₅.", "r²SCAN+rVV10": -0.02, "HSE06-D3(BJ)": 0.02, "rev-vdW-DF2": 0.05, "RPBE": 0.1, "ωB97M-V": -0.06}, {"member": "LiF(100)", "note": "F* + WCl₆ → Cl* + WFCl₅. Its own record lists a doubt.", "r²SCAN+rVV10": 0.03, "HSE06-D3(BJ)": -0.03, "rev-vdW-DF2": 0.17, "RPBE": 0.2}, {"member": "fluorinated wurtzite ZnO(10-10), with 11.9 F per nm²", "note": "F* + WCl₆ → Cl* + WFCl₅. It's on the prepared surface, which can rebuild to a lower form.", "r²SCAN+rVV10": -0.8, "HSE06-D3(BJ)": -0.77, "rev-vdW-DF2": -0.72, "RPBE": -0.67}, {"member": "α-cristobalite SiO₂(101) with 4.9 F per nm²", "note": "F* + WCl₆ → Cl* + WFCl₅.", "r²SCAN+rVV10": 0.28, "HSE06-D3(BJ)": 0.29, "rev-vdW-DF2": 0.28, "RPBE": 0.27, "ωB97M-V": 0.22}], "agreement": {"margin": 0.03, "all methods but RPBE": {"on_each_member's_sign": {"agree": 2, "disagree": 1, "too_close_to_tell": 1}, "on_each_pair's_order": {"agree": 5, "disagree": 1}}, "all methods": {"on_each_member's_sign": {"agree": 2, "disagree": 1, "too_close_to_tell": 1}, "on_each_pair's_order": {"agree": 5, "disagree": 1}}, "HSE06-D3(BJ) against r²SCAN+rVV10": {"on_each_member's_sign": {"agree": 2, "disagree": 0, "too_close_to_tell": 2}, "on_each_pair's_order": {"agree": 5, "disagree": 1}, "mean_difference": 0.005, "mean_absolute_difference_as_percent_of_the_mean_size": 12.4, "mean_absolute_difference_in_changes_between_members_as_percent_of_their_mean_size": 9.7}, "rev-vdW-DF2 against r²SCAN+rVV10": {"on_each_member's_sign": {"agree": 2, "disagree": 0, "too_close_to_tell": 2}, "on_each_pair's_order": {"agree": 6, "disagree": 0}, "mean_difference": 0.0725, "mean_absolute_difference_as_percent_of_the_mean_size": 25.7, "mean_absolute_difference_in_changes_between_members_as_percent_of_their_mean_size": 13.1}, "ωB97M-V against r²SCAN+rVV10": {"on_each_member's_sign": {"agree": 1, "disagree": 0, "too_close_to_tell": 1}, "on_each_pair's_order": {"agree": 1, "disagree": 0}, "mean_difference": -0.05, "mean_absolute_difference_as_percent_of_the_mean_size": 33.3, "mean_absolute_difference_in_changes_between_members_as_percent_of_their_mean_size": 6.7}, "RPBE against r²SCAN+rVV10": {"on_each_member's_sign": {"agree": 2, "disagree": 0, "too_close_to_tell": 2}, "on_each_pair's_order": {"agree": 6, "disagree": 0}, "mean_difference": 0.103, "mean_absolute_difference_as_percent_of_the_mean_size": 38.1, "mean_absolute_difference_in_changes_between_members_as_percent_of_their_mean_size": 16.7}}}]}